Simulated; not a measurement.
{"formula": "SrMn(PO4)2", "space_group": "C2/m", "property": "magnetic ordering temperature, exchange couplings and magnons", "method": {"name": "r²SCAN+U (U = 1.7 eV on Mn) fit to collinear orders' energies, with a classical Monte Carlo", "program": "The DFT code and UppASD 6.0.2", "known_error": "On oxides and fluorides with a U it was mostly too low, and came within a quarter of the measured ordering temperature for 7 of 9 in our first test but only 1 of 11 in a second, where it gave 0.1 to 2 times the measured one, and it was far too high for a ferromagnetic iodide."}, "notes": ["These values belong to the calculated collinear order, which may well not be the real one, and another order would have others.", "The couplings are from the energies of collinear orders, with the relaxed crystal held. 10 runs were made, in cells of up to 24 atoms. The k-meshes have 30 to 45 points.", "The model leaves out anisotropy, which can hold a collinear order against a small gain.", "The Curie–Weiss temperature is much rougher than an ordering temperature, and can have the wrong sign where couplings compete.", "A coupling's neighbours are the number of such pairs that an atom of its first site has, on average.", "With the same couplings, quantum spins S would have mean-field and Curie–Weiss temperatures (S + 1)/S times as large as these classical ones.", "With a U the couplings and magnons may still be too strong. Classical spins order too low, which can hide that in the temperature.", "The remaining notes are on the crystal's structure and ground state.", "In our tests on oxides, the gap in r²SCAN with a U missed measured ones by 0.5 eV on average, and was about as often too wide as too narrow.", "r²SCAN+U can choose the wrong magnetic order, or give one to a crystal that really has none."], "caution": "Some of these results are doubtful; see the notes after them.", "structure": {"cell": {"a": 7.866, "b": 5.122, "c": 7.31, "beta": 94.16}, "sites": [["Sr", "2a", 0, 0, 0], ["Mn", "2c", 0, 0, 0.5], ["P", "4i", 0.3686, 0, 0.7062], ["O", "4i", 0.2338, 0, 0.5455], ["O", "4i", 0.3086, 0, 0.8976], ["O", "8j", 0.017, 0.2535, 0.3115]], "relaxed_in": "r²SCAN+U (U = 1.7 eV on Mn)", "starting_structure": "a calculated one from the Open Quantum Materials Database"}, "values": {"neel_temperature_K": 2.9, "mean_field_temperature_K": 18, "curie_weiss_temperature_K": -21, "model_keeps_the_order": false, "magnon_bandwidth_meV": null, "mean_spins_with_what_they_induce_μB": {"Mn": 3.0}, "chief_couplings": [{"pair": "Mn–Mn", "distance_Å": 4.69, "neighbours": 4, "spins": "half opposed", "J_meV": -0.15}, {"pair": "Mn–Mn", "distance_Å": 5.12, "neighbours": 2, "spins": "opposed", "J_meV": -2.28}, {"pair": "Mn–Mn", "distance_Å": 7.31, "neighbours": 2, "spins": "opposed", "J_meV": -0.06}, {"pair": "Mn–Mn", "distance_Å": 8.44, "neighbours": 4, "spins": "half opposed", "J_meV": 0.0}, {"pair": "Mn–Mn", "distance_Å": 8.93, "neighbours": 4, "spins": "parallel", "J_meV": 0.0}]}, "ground_state": {"method": "r²SCAN+U", "program": "dft", "energy_above_hull_meV_per_atom": 0, "magnetic_order": "antiferromagnetic"}, "notes_on_the_results": {"notes": ["They are fitted to E = −Σ J e·e over pairs of unit vectors, so a positive J favours parallel spins. There are 5 couplings, out to 8.9 Å, which take in those of longer bonds. The fit has no separate term for 2 bonds within that reach. They have as many terms as there are energies, so nothing tests the fit.", "All of one atom's couplings add up to: Mn +4.67 meV. In such a sum each counts as positive where it favours this order. In the model, parallel spins lie 5.0 meV per spin above this order, with the structure held.", "Cooled in UppASD, the model ends in a spiral or canted state, under 0.01 meV per spin below this order. That gain is 0.2% of the cooled state's energy. In that state the Mn–Mn pairs at 4.69 Å that are parallel in this order have a mean cosine of +0.17, and the Mn–Mn pairs at 4.69 Å that are opposed in this order have a mean cosine of −0.24.", "In a classical Monte Carlo (UppASD) the cooled state orders at 2.9 K, against 18 K in mean field. That state isn't the collinear order that was calculated, but is nearly level with it and has no net moment either, so its temperatures are taken for the crystal's. In one direction its order has next to no stiffness, since its layers or chains are hardly coupled or since couplings cancel, and a lone layer or chain of such spins never quite orders. So the Monte Carlo's figure is only an estimate: the temperature at which the order spreads across the finite sample that was simulated, or across one of its layers. Whether and where the real crystal orders would depend on its anisotropy and on quantum fluctuations, which are left out."]}, "run_times": {"this_property": ["r²SCAN+U single point, 4 runs (24 atoms, spin-polarised): from 10 s to 13 s (both of those: 45 k-points) on 16 vCPUs (AMD EPYC), summing to 45 s.", "r²SCAN+U single point, 6 runs (24 atoms, spin-polarised): from 18 s (36 k-points) to 22 s (30 k-points) on 4 vCPUs (AMD EPYC), summing to 1.9 min.", "UppASD, classical Heisenberg Monte Carlo temperature scan with the model's ground state and spin waves (2 spins and 16 couplings per cell, supercells of some thousands of spins): 36 s on 16 vCPUs (AMD EPYC).", "Together these used 29 vCPU-minutes."]}}